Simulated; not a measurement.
{"formula": "UO2Cl2", "space_group": "Pnma", "property": "point defect", "of": {"defect": "Cl vacancy"}, "method": {"name": "r²SCAN supercell at one k-point, searched from several starting structures in PBEsol, corrected for its size, and set against HSE06's band edges", "program": "VASP 6.6.1, with our DFT code for the band edges and the permittivity, and pydefect 0.10.1 for the correction", "known_error": "Seven anion vacancies' levels were 0.6 eV from measured ones on average; formation energies were 0.5 eV off for Schottky and Frenkel pairs, nearly all in halides, and a like calculation of neutral oxygen vacancies was 0.8 eV off."}, "notes": ["Charges from +1 to −1 were calculated, in a supercell of 60 atoms whose images lie 10.3 Å apart. There, at one mean-value k-point, away from Γ, VASP relaxed five defect structures with PBEsol, and then, with r²SCAN, the best at each charge that the defect held. A relaxation stops, often at its first step in the second functional, once it is predicted to gain under 4 meV more in the first or 8 meV in the second, and that gain is counted. One that runs out of steps may have up to 50 meV left. The size correction (after Kumagai and Oba) uses a static permittivity of 5.3 to 14.3 by axis.", "The remaining notes are on the crystal's structure and ground state.", "Where empty 5f levels set the gap, that in r²SCAN can be far narrower than a hybrid functional's, and we haven't tested it against measurement.", "With spin–orbit coupling a gap in r²SCAN is usually too narrow, so it needn't be nearer the real one than the gap without."], "caution": "Some of these results are doubtful; see the notes after them.", "structure": {"cell": {"a": 5.792, "b": 8.471, "c": 8.79}, "sites": [["U", "4c", 0.0665, 0.25, 0.0699], ["O", "4c", 0.2999, 0.25, 0.9449], ["O", "4c", 0.3334, 0.25, 0.2908], ["Cl", "8d", 0.1824, 0.558, 0.1256]], "relaxed_in": "r²SCAN", "starting_structure": "a measured one from the Crystallography Open Database"}, "values": {"host_band_gap_eV": 3.43, "stable_charges": [1, 0], "further_charges_may_be_stable": true, "transition_levels": [{"charges": "+1/0", "above_valence_band_eV": 2.46, "below_conduction_band_eV": 0.97, "kind": "electron localised at the defect"}], "formation_energy_with_fermi_level_at_valence_band_top_eV": {"+1": -1.27, "0": 1.19}, "formation_energy_with_fermi_level_in_mid_gap_eV": 0.45, "growth_for_these_energies": {"chemical_potentials_from_elements_at_0_K_eV": {"Cl": -0.77}, "in_equilibrium_with": ["solid UO₂Cl (structure by analogy)"]}, "unpaired_electrons": {"+1": 0, "0": 1}, "capture_of_a_carrier": {"charge_before": 0, "captures": "hole", "zero_phonon_line_eV": 2.46, "relaxation_energy_eV": 0.62, "mean_phonon_energy_meV": 67, "huang_rhys_factor": null, "classical_barrier_to_nonradiative_capture_eV": 1.36, "emission_peak_if_radiative_eV": 1.84, "emission_width_at_300_K_eV": 0.52}}, "ground_state": {"method": "r²SCAN", "program": "our DFT code", "energy_above_hull_meV_per_atom": 0, "magnetic_order": "none"}, "notes_on_the_results": {"notes": ["Aligned by the mean electrostatic potential, HSE06's valence-band top lies 0.46 eV below r²SCAN's, and its conduction-band bottom 0.84 eV above r²SCAN's, whose gap is 2.14 eV with the supercell's settings. These values leave out spin–orbit coupling, which narrows the ground state's gap by 0.34 eV. Unless it is said below, a deep level stays put while those edges move, so its depth changes by that edge's shift.", "At the level (+1/0) the electron is localised on a single U (one with 3 Cl and 3 O neighbours). Its energy is taken from the orbital that it fills, in the distorted cell with that orbital empty, since r²SCAN would spread it out, and moves with the conduction-band bottom from r²SCAN to HSE06. It isn't known whether the defect can turn negative, since no starting structure put a second electron into the first one's distortion.", "At a charge of +1, one Cl atom nearby moves 1.0 Å, to lie between two empty sites, and then has 2 U at 2.68 Å and 3 O at 3.08 to 3.19 Å. At a charge of 0 the defect has the localised electron. 99% of its orbital is on one U. The U's 3 bonds to O, of 1.77 to 2.34 Å, lengthen by between 0.01 and 0.08 Å, and its 3 bonds to Cl, of 2.60 to 2.68 Å, lengthen by 0.10 Å.", "By these energies the crystal can't form from Cl₂ and O₂ at 1000 K and 1 bar (−1.20 eV for Cl and −1.10 eV for O), so the growth that needs the least of those gases is taken, whether or not it is the best.", "At a charge of 0 the defect can capture a hole from the valence-band top, which frees 2.46 eV. The atoms then move, by 3.8 amu^½ Å in mass-weighted distance, and give 0.62 eV to phonons, so the emission peaks at 1.84 eV. Of that relaxation, 0.23 eV is the correction for the cell's size, mostly for the ions' polarisation beyond it. The motion and its forces are only those within the cell. By the forces that set off that motion, the phonons' mean energy is 67 meV, and so the Huang–Rhys factor is 9.3. That makes the band 0.48 eV wide at half its height in the cold, and 0.52 eV at 300 K. The two states' parabolas cross 1.4 eV up, which is the classical barrier to capture without light. Any error in HSE06's gap passes into these energies. Stiff modes rule the phonons' mean energy, and far softer ones the atoms' motion, so that Huang–Rhys factor can't be trusted. The hole is taken from its band's edge, though by this method it first traps itself in this crystal, by 0.79 eV, which would lower the zero-phonon line by as much. In our tests in GaN, this method's emission peaks were 0.15 to 0.9 eV too low.", "Much of the conduction-band bottom lies on U, whose 5f levels r²SCAN misplaces, so the defect's levels are less sure than usual.", "By this method an electron also traps itself in the perfect crystal, by 0.50 eV, so no more than the rest of its depth binds it to the defect.", "With the Fermi level less than 1.27 eV above the valence-band top its energy is below zero, so it would form until it had pushed the Fermi level back.", "Only the nearest neighbours are listed, so longer bonds may be left out. HSE06 often makes so wide a gap too narrow, by a few tenths of an eV or, in the widest, by over 2 eV, so levels may lie further from one edge or both than is given, and one just inside the true gap may be missed. The edges' error also passes into the formation energies of charged states, and of those with a shallow or localised carrier."]}, "run_times": {"this_property": ["Our DFT code, r²SCAN single point (20 atoms, 24 k-points): 41 s on 4 vCPUs (AMD EPYC).", "Our DFT code, HSE06 single point with band energies (20 atoms, 36 k-points, bands at 3 k-points): 5.5 min on 16 vCPUs (Intel Xeon).", "Our DFT code, r²SCAN single point with band energies (20 atoms, 54 k-points, bands at 4 k-points): 10 s on 4 vCPUs (AMD EPYC).", "Our DFT code, r²SCAN DFPT Γ-point phonons, permittivity and Born charges with their ground state (20 atoms, 54 k-points, 96-point k-mesh for the field's response in a reduced basis): 18 min on 16 vCPUs (Intel Xeon).", "pydefect, finite-size charge corrections, 8 runs: 2 to 4 s each on 4 vCPUs, summing to 22 s.", "Its runs, timed or not, include those on the perfect crystal, and any on an element, but not those behind its hull of competing phases."]}}